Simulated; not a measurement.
{"formula": "Ba3CrO6", "space_group": "Cmc2_1", "property": "lattice thermal conductivity", "of": {"temperature_K": 600}, "method": {"name": "the phonons' Boltzmann equation with three-phonon, four-phonon and isotope scattering, and wave-like tunnelling between branches, on forces from r²SCAN", "program": "The DFT code, phono3py 4.13 and FourPhonon 1.3, with our own scripts for the force constants", "known_error": "In our tests near 300 K, some in PBEsol, crystals that were too anharmonic for this method or had imaginary modes came out at 0.3 to 4 times the measured value."}, "notes": ["The crystal is taken as perfectly ordered, and any mixing of its elements on one kind of site, as in a solid solution, would usually lower the conductivity, and greatly if their masses differ widely.", "An element's sites are numbered in the order in which the structure lists them.", "Wavevectors q are in the reciprocal axes of the conventional cell."], "caution": "Some of these results are doubtful; see the notes after them.", "values": {"conductivity_W_per_m_K": null}, "structure": {"cell": {"a": 10.083, "b": 12.743, "c": 6.285}, "sites": [["Ba", "4a", 0, 0.0964, 0], ["Ba", "8b", 0.206, 0.4017, 0.0157], ["Cr", "4a", 0, 0.3142, 0.5646], ["O", "4a", 0, 0.3038, 0.3037], ["O", "4a", 0, 0.4385, 0.6426], ["O", "8b", 0.1315, 0.2579, 0.6694], ["O", "8b", 0.1624, 0.0046, 0.2599]], "relaxed_in": "r²SCAN", "starting_structure": "a calculated one from the Alexandria database"}, "ground_state": {"method": "r²SCAN", "program": "dft", "energy_above_hull_meV_per_atom": 18, "magnetic_order": "none"}, "notes_on_the_results": {"notes": ["The conductivity isn't settled, since the calculation gives its phonons a mean width of 38.7% of their frequencies, counting none as over 100%, which is too wide for the method, whose limit is 8%. That width may be the method's error, since the crystal has stiff bonds, with phonons up to 928 cm⁻¹, and where such bonds swing, as in a molecular ion, this method can overstate four-phonon scattering. Without four-phonon scattering, whose calculated rates are unsure once they are so high, the mean width would be 7.4%. The fitted force constants give no imaginary phonon.", "The solution itself came to 0.62 W/(m K), as a mean over directions. That and the figures below may be far off, and count as no values. In our tests, crystals that were too anharmonic mostly came out at 0.4 to 0.9 times their measured conductivities, but CuI at 4 times. The force constants were fitted to the forces in 70 randomly displaced supercells, with Born charges found by perturbation theory with r²SCAN.", "By direction, the solution came to 0.55 W/(m K) along a, 0.44 along b and 0.86 along c.", "The heat capacity is 1.92 MJ/(m³ K). In displacements as large as classical thermal motion's, the cubic forces are 24% of the harmonic ones. The strongest bonds set that figure, which says little of a loosely held atom. Over all the modes, most of which carry little heat, the phonons' widths are on average 38.7% of their frequencies, and would be 7.4% without four-phonon scattering. Four-phonon collisions make 38% of the scattering of those that carry the heat.", "Half of the heat is carried by phonons below 290 cm⁻¹, and nine tenths below 431, in a spectrum that reaches 928 and whose widest gap runs from 477 to 859. Half is carried by free paths of over 0.69 nm, in modes that hold 3.9% of the heat capacity. Half is carried by phonons that are faster than 1.9 km/s, and half by those that live longer than 0.32 ps. These medians follow whichever modes still carry the heat, so more scattering can raise them.", "By frequency, in steps of 50 cm⁻¹ from zero, the shares of the heat are 20, 4, 7, 0, 10, 12, 15, 13 and 16%, with 4% above 450. By branch, counted from the lowest at each wavevector, the first 6 carry 5, 7, 6, 1, 1 and 0%, and the other 54 together 79%.", "These are the 8 modes with the largest shares of the heat on this mesh of 450 wavevectors, each with its number of equivalent wavevectors, its frequency, speed and lifetime, and their joint share: branch 3 at q = (0, 1/5, 0), ×2, 17 cm⁻¹, 3.3 km/s, 3.5 ps, 1.8%; branch 2 at q = (0, 1/5, 0), ×2, 9 cm⁻¹, 1.7 km/s, 7.8 ps, 1.1%; branch 2 at q = (1/5, 1/5, 1/9), ×8, 21 cm⁻¹, 1.9 km/s, 1.2 ps, 0.8%; branch 37 at q = (2/5, 2/5, 1/9), ×8, 312 cm⁻¹, 4.1 km/s, 0.36 ps, 0.8%; branch 2 at q = (1/5, 0, 0), ×2, 13 cm⁻¹, 1.9 km/s, 3.4 ps, 0.8%; branch 3 at q = (0, 0, 1/9), ×2, 25 cm⁻¹, 4.1 km/s, 0.82 ps, 0.8%; branch 2 at q = (1/5, 1/5, 0), ×4, 16 cm⁻¹, 1.8 km/s, 2.4 ps, 0.8%; branch 37 at q = (2/5, 3/5, 1/9), ×8, 311 cm⁻¹, 4.0 km/s, 0.37 ps, 0.8%. The modes nearest Γ also stand for the longer waves that the mesh misses, so their shares, and those of the lowest frequencies, depend on the mesh. The four-phonon rates are sampled at random, so the lifetime and share of a mode that is scattered mostly that way can be far off.", "It would be 38% higher without four-phonon scattering, the same with one isotope of each element, and the same by relaxation times, which treat every collision as resisting the flow. Tunnelling between modes gives 76% of it, or 0.47 W/(m K), which is left out of the shares of the heat above. In grains of 100 nm, whose walls scatter every phonon, it is 0.62 W/(m K), or 100% as much. That includes 0.47 W/(m K) of tunnelling, which was calculated again with the walls' scattering added to the modes' widths. Of the heat in those grains, tunnelling aside, half is carried below 291 cm⁻¹ and nine tenths below 431, and the lowest three branches carry 18%. With tunnelling, the conductivity within such a grain is 0.55 W/(m K) along a, 0.44 along b and 0.85 along c. Tunnelling isn't calculated again for the mean values without four-phonon scattering and with one isotope of each element, but is held at 0.47 W/(m K).", "By the fitted force constants, the lowest optical mode at Γ is 35 cm⁻¹, with 73% of its kinetic energy on Ba (61% on Ba2 and 12% on Ba1) and 18% on O (13% on O3); and the lowest mode of the waves that double the cell, at q = (1/2, 1/2, 0), is 27 cm⁻¹, with 82% of its kinetic energy on Ba (42% on Ba2 and 40% on Ba1) and 15% on O. Under 40 cm⁻¹ the fit can be off by tens of cm⁻¹, and can hide a weak instability. A mode can be low because its atoms are heavy, so these shares needn't show which atom is held most loosely.", "At 600 K its phonons are strongly damped. Heat then also shifts their frequencies, which is left out, and can change the value by a third or more. The widths and the four-phonon share may be too high, and the conductivity too low, since the crystal has stiff bonds, with phonons up to 928 cm⁻¹, and where such bonds swing, as in a molecular ion, this method can overstate four-phonon scattering.", "A separate calculation of its harmonic spectrum, by frozen waves, found no imaginary mode at its own wavevectors.", "The remaining notes are on the crystal's structure and ground state.", "At its size, the gap in r²SCAN is typically 20 to 40% too narrow, by our tests, and can be under half the real one."]}, "run_times": {"this_property": ["Drawing of randomly displaced supercells: 2 s on 4 vCPUs (AMD EPYC).", "r²SCAN single point, 74 runs: from 12 s (80 atoms, 4 k-points) to 58 s (100 atoms, 12 k-points) on 16 vCPUs (AMD EPYC), summing to 29 min.", "r²SCAN DFPT permittivity and Born charges with their ground state (20 atoms, 54 k-points, further k-points of its own for the field's response): 52 s on 16 vCPUs (AMD EPYC).", "phono3py and FourPhonon, phonon Boltzmann transport with three-phonon scattering and randomly sampled four-phonon processes, after a fit of force constants to given forces (20 atoms, 450 three-phonon q-points): 5.6 min on 16 vCPUs (AMD EPYC).", "Together these used 9.4 vCPU-hours."]}}